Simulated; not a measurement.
{"material": "amorphous Al₀.₉Si₀.₁O₁.₃₃N₀.₁₅ on GaN", "family": "amorphous insulators on GaN and silicon carbide", "design": {"channel": "GaN", "host": "Al", "guest": "Si", "share": 0.1, "nitrogen": 0.1}, "what": "one periodic stack of amorphous Al₀.₉Si₀.₁O₁.₃₃N₀.₁₅ and GaN(0001), with two interfaces", "formula": "Al46Ga120H18N128O76Si5", "method": "Quenched from the melt with the learned potential PET-MAD, and partly relaxed in r²SCAN with the channel's inner planes held. The barriers use this stack's line-up, HSE06 edges for the channel, and dielectric-dependent PBE0 edges for the vibrating glass. The channel is two mirrored halves, whose backs are capped with hydrogen and face each other across a gap.", "check_against_measurements": {"summary": "Barriers for holes were compared with 18 photoemission values from three groups, mostly of simple oxides on GaN. A change of insulator within one group's values was 0.63 eV off, against 1.03 eV for predicting no change, but among the metal oxides alone it was hardly better than predicting no change. Barriers for electrons failed the same check (1.6 eV off, no better than no change), and oxynitrides, the interface's own dipole and the other properties are unchecked.", "properties": {"barrier for holes": {"bar": "missed, with an error in a change of 0.63 eV, where 0.5 was allowed and predicting no change gives 1.03", "least_change_taken_as_resolved": "0.65 eV"}}, "failed": {"barrier for electrons": "an error in a change of 1.63 eV, against a bar of 0.50 and 1.60 for predicting no change"}}, "known_limit": "Against 12 measured cases on GaN and SiC, ten of this method's conduction edges were within about 0.8 eV, as often high as low. MgO's was about 3 eV too low, and that of an oxide of Al and Ti 1.5 eV too high. So a change in the barrier for electrons between insulators was no better than predicting none.", "caveats": ["By our own rule, a cell is partly crystallised if its cations' strongest Bragg peak is over half a perfect crystal's. Glassy ones have 0.15 to 0.4 of it, and some lie between.", "The hybrid's gaps of these glasses can miss those of real films by about 2 eV either way. Silica's is 9.9 eV against a measured 8.9 (Afanas'ev and Stesmans, 2000), and MgO's barriers on GaN are 2.3 eV for holes and 0.1 for electrons, against a measured 1.2 and 2.8 (Supardan and colleagues, 2019)."], "against_photoemission": "This very pair wasn't compared. In the check's Al₂O₃ on GaN, the insulator's conduction edge over the channel's valence edge is 0.13 eV above the median of 3 series of measurements (whose values span 0.8 eV), and the barrier for holes is within 0.1 eV of the median of 2 series of measurements (whose values span 0.8 eV). Nitrogen moves the valence edge, and this design may miss by another amount.", "quench_ps": 13.8, "partly_crystallised": false, "strongest_bragg_peak_of_the_cations": 0.272, "barriers_ev": {"electrons": 3.522, "holes": -0.09}, "r2scan_gap_at_one_k_point_ev": 0.135, "largest_force_left_ev_angstrom": 0.089, "structure_from_learned_potential": {"lattice_angstrom": [[9.567, 5.524, 0.0], [-9.567, 5.524, 0.0], [0.0, 0.0, 46.444]], "sites_fractional": [["Ga", 0.0007, 0.5023, 0.6003], ["Ga", 0.1678, 0.8416, 0.6049], ["Ga", 0.0052, 0.0057, 0.6048], ["Ga", 0.1648, 0.3337, 0.6022], ["Ga", 0.3339, 0.6663, 0.6049], ["Ga", 0.3437, 0.1687, 0.6043], ["Ga", 0.5009, 0.5072, 0.6035], ["Ga", 0.6768, 0.8378, 0.6055], ["Ga", 0.5055, 0.0016, 0.606], ["Ga", 0.6705, 0.3408, 0.6006], ["Ga", 0.8352, 0.6716, 0.5999], ["Ga", 0.828, 0.165, 0.6044], ["N", 0.1711, 0.6732, 0.5916], ["N", 0.3392, 0.0007, 0.5905], ["N", 0.1757, 0.1711, 0.5913], ["N", 0.3306, 0.5014, 0.5899], ["N", 0.5034, 0.8329, 0.5929], ["N", 0.5009, 0.34, 0.5901], ["N", 0.6668, 0.6684, 0.5891], ["N", 0.8385, 0.005, 0.5898], ["N", 0.6628, 0.1688, 0.5898], ["N", 0.838, 0.5054, 0.5879], ["N", 0.0044, 0.8396, 0.5893], ["N", 0.9969, 0.3324, 0.5896], ["Ga", 0.1683, 0.6688, 0.5483], ["Ga", 0.3347, 0.0001, 0.5485], ["Ga", 0.1677, 0.1664, 0.5485], ["Ga", 0.333, 0.5003, 0.5478], ["Ga", 0.5011, 0.8336, 0.5492], ["Ga", 0.4992, 0.334, 0.5479], ["Ga", 0.6661, 0.6672, 0.5476], ["Ga", 0.8341, 0.0004, 0.5484], ["Ga", 0.6658, 0.1659, 0.5479], ["Ga", 0.8337, 0.5006, 0.5465], ["Ga", 0.0015, 0.8352, 0.5477], ["Ga", 0.9987, 0.3319, 0.5476], ["N", 0.0, 0.5, 0.5344], ["N", 0.1667, 0.8333, 0.5344], ["N", 0.0, 0.0, 0.5344], ["N", 0.1667, 0.3333, 0.5344], ["N", 0.3333, 0.6667, 0.5344], ["N", 0.3333, 0.1667, 0.5344], ["N", 0.5, 0.5, 0.5344], ["N", 0.6667, 0.8333, 0.5344], ["N", 0.5, 0.0, 0.5344], ["N", 0.6667, 0.3333, 0.5344], ["N", 0.8333, 0.6667, 0.5344], ["N", 0.8333, 0.1667, 0.5344], ["Ga", 0.0, 0.5, 0.4923], ["Ga", 0.1667, 0.8333, 0.4923], ["Ga", 0.0, 0.0, 0.4923], ["Ga", 0.1667, 0.3333, 0.4923], ["Ga", 0.3333, 0.6667, 0.4923], ["Ga", 0.3333, 0.1667, 0.4923], ["Ga", 0.5, 0.5, 0.4923], ["Ga", 0.6667, 0.8333, 0.4923], ["Ga", 0.5, 0.0, 0.4923], ["Ga", 0.6667, 0.3333, 0.4923], ["Ga", 0.8333, 0.6667, 0.4923], ["Ga", 0.8333, 0.1667, 0.4923], ["N", 0.1667, 0.6667, 0.4785], ["N", 0.3333, 1.0, 0.4785], ["N", 0.1667, 0.1667, 0.4785], ["N", 0.3333, 0.5, 0.4785], ["N", 0.5, 0.8333, 0.4785], ["N", 0.5, 0.3333, 0.4785], ["N", 0.6667, 0.6667, 0.4785], ["N", 0.8333, 1.0, 0.4785], ["N", 0.6667, 0.1667, 0.4785], ["N", 0.8333, 0.5, 0.4785], ["N", 0.0, 0.8333, 0.4785], ["N", 1.0, 0.3333, 0.4785], ["Ga", 0.1667, 0.6667, 0.4364], ["Ga", 0.3333, 1.0, 0.4364], ["Ga", 0.1667, 0.1667, 0.4364], ["Ga", 0.3333, 0.5, 0.4364], ["Ga", 0.5, 0.8333, 0.4364], ["Ga", 0.5, 0.3333, 0.4364], ["Ga", 0.6667, 0.6667, 0.4364], ["Ga", 0.8333, 1.0, 0.4364], ["Ga", 0.6667, 0.1667, 0.4364], ["Ga", 0.8333, 0.5, 0.4364], ["Ga", 0.0, 0.8333, 0.4364], ["Ga", 1.0, 0.3333, 0.4364], ["N", 0.0, 0.5, 0.4226], ["N", 0.1667, 0.8333, 0.4226], ["N", 0.0, 0.0, 0.4226], ["N", 0.1667, 0.3333, 0.4226], ["N", 0.3333, 0.6667, 0.4226], ["N", 0.3333, 0.1667, 0.4226], ["N", 0.5, 0.5, 0.4226], ["N", 0.6667, 0.8333, 0.4226], ["N", 0.5, 0.0, 0.4226], ["N", 0.6667, 0.3333, 0.4226], ["N", 0.8333, 0.6667, 0.4226], ["N", 0.8333, 0.1667, 0.4226], ["Ga", 0.0, 0.5, 0.3804], ["Ga", 0.1667, 0.8333, 0.3804], ["Ga", 0.0, 0.0, 0.3804], ["Ga", 0.1667, 0.3333, 0.3804], ["Ga", 0.3333, 0.6667, 0.3804], ["Ga", 0.3333, 0.1667, 0.3804], ["Ga", 0.5, 0.5, 0.3804], ["Ga", 0.6667, 0.8333, 0.3804], ["Ga", 0.5, 0.0, 0.3804], ["Ga", 0.6667, 0.3333, 0.3804], ["Ga", 0.8333, 0.6667, 0.3804], ["Ga", 0.8333, 0.1667, 0.3804], ["N", 0.1667, 0.6667, 0.3667], ["N", 0.3333, 1.0, 0.3667], ["N", 0.1667, 0.1667, 0.3667], ["N", 0.3333, 0.5, 0.3667], ["N", 0.5, 0.8333, 0.3667], ["N", 0.5, 0.3333, 0.3667], ["N", 0.6667, 0.6667, 0.3667], ["N", 0.8333, 1.0, 0.3667], ["N", 0.6667, 0.1667, 0.3667], ["N", 0.8333, 0.5, 0.3667], ["N", 0.0, 0.8333, 0.3667], ["N", 1.0, 0.3333, 0.3667], ["H", 0.3333, 1.0, 0.3447], ["H", 0.1667, 0.1667, 0.3447], ["H", 0.3333, 0.5, 0.3447], ["H", 0.5, 0.8333, 0.3447], ["H", 0.6667, 0.6667, 0.3447], ["H", 0.6667, 0.1667, 0.3447], ["H", 0.8333, 0.5, 0.3447], ["H", 0.0, 0.8333, 0.3447], ["H", 1.0, 0.3333, 0.3447], ["Ga", 0.9939, 0.4975, 0.0005], ["Ga", 0.163, 0.8363, 0.0009], ["Ga", 0.9955, 0.9966, 0.0021], ["Ga", 0.1663, 0.3376, 0.0009], ["Ga", 0.3335, 0.6668, 0.0024], ["Ga", 0.3338, 0.1652, 0.999], ["Ga", 0.4935, 0.4959, 0.0011], ["Ga", 0.6634, 0.8372, 0.0022], ["Ga", 0.4945, 0.9972, 0.0008], ["Ga", 0.6631, 0.3359, 0.0003], ["Ga", 0.8331, 0.6652, 0.9996], ["Ga", 0.8364, 0.1697, 0.0004], ["N", 0.1629, 0.6666, 0.0122], ["N", 0.3305, 0.0005, 0.0145], ["N", 0.1661, 0.1671, 0.0118], ["N", 0.3315, 0.4999, 0.0156], ["N", 0.4969, 0.8344, 0.0158], ["N", 0.4961, 0.3309, 0.0145], ["N", 0.6645, 0.6662, 0.0117], ["N", 0.8321, 0.0026, 0.0151], ["N", 0.6653, 0.1673, 0.0116], ["N", 0.8298, 0.4997, 0.0144], ["N", 0.9954, 0.8303, 0.015], ["N", 0.9992, 0.3351, 0.0147], ["Ga", 0.166, 0.6667, 0.0557], ["Ga", 0.3331, 0.0004, 0.0563], ["Ga", 0.1674, 0.1671, 0.0555], ["Ga", 0.3333, 0.4998, 0.0569], ["Ga", 0.4997, 0.8337, 0.057], ["Ga", 0.4994, 0.3326, 0.0562], ["Ga", 0.6668, 0.6664, 0.0556], ["Ga", 0.8334, 0.0007, 0.0567], ["Ga", 0.6667, 0.1668, 0.0554], ["Ga", 0.833, 0.5001, 0.0563], ["Ga", 0.9993, 0.8325, 0.0566], ["Ga", 0.0, 0.3336, 0.0564], ["N", 0.0, 0.5, 0.0697], ["N", 0.1667, 0.8333, 0.0697], ["N", 0.0, 0.0, 0.0697], ["N", 0.1667, 0.3333, 0.0697], ["N", 0.3333, 0.6667, 0.0697], ["N", 0.3333, 0.1667, 0.0697], ["N", 0.5, 0.5, 0.0697], ["N", 0.6667, 0.8333, 0.0697], ["N", 0.5, 0.0, 0.0697], ["N", 0.6667, 0.3333, 0.0697], ["N", 0.8333, 0.6667, 0.0697], ["N", 0.8333, 0.1667, 0.0697], ["Ga", 0.0, 0.5, 0.1118], ["Ga", 0.1667, 0.8333, 0.1118], ["Ga", 0.0, 0.0, 0.1118], ["Ga", 0.1667, 0.3333, 0.1118], ["Ga", 0.3333, 0.6667, 0.1118], ["Ga", 0.3333, 0.1667, 0.1118], ["Ga", 0.5, 0.5, 0.1118], ["Ga", 0.6667, 0.8333, 0.1118], ["Ga", 0.5, 0.0, 0.1118], ["Ga", 0.6667, 0.3333, 0.1118], ["Ga", 0.8333, 0.6667, 0.1118], ["Ga", 0.8333, 0.1667, 0.1118], ["N", 0.1667, 0.6667, 0.1256], ["N", 0.3333, 1.0, 0.1256], ["N", 0.1667, 0.1667, 0.1256], ["N", 0.3333, 0.5, 0.1256], ["N", 0.5, 0.8333, 0.1256], ["N", 0.5, 0.3333, 0.1256], ["N", 0.6667, 0.6667, 0.1256], ["N", 0.8333, 1.0, 0.1256], ["N", 0.6667, 0.1667, 0.1256], ["N", 0.8333, 0.5, 0.1256], ["N", 0.0, 0.8333, 0.1256], ["N", 1.0, 0.3333, 0.1256], ["Ga", 0.1667, 0.6667, 0.1678], ["Ga", 0.3333, 1.0, 0.1678], ["Ga", 0.1667, 0.1667, 0.1678], ["Ga", 0.3333, 0.5, 0.1678], ["Ga", 0.5, 0.8333, 0.1678], ["Ga", 0.5, 0.3333, 0.1678], ["Ga", 0.6667, 0.6667, 0.1678], ["Ga", 0.8333, 1.0, 0.1678], ["Ga", 0.6667, 0.1667, 0.1678], ["Ga", 0.8333, 0.5, 0.1678], ["Ga", 0.0, 0.8333, 0.1678], ["Ga", 1.0, 0.3333, 0.1678], ["N", 0.0, 0.5, 0.1815], ["N", 0.1667, 0.8333, 0.1815], ["N", 0.0, 0.0, 0.1815], ["N", 0.1667, 0.3333, 0.1815], ["N", 0.3333, 0.6667, 0.1815], ["N", 0.3333, 0.1667, 0.1815], ["N", 0.5, 0.5, 0.1815], ["N", 0.6667, 0.8333, 0.1815], ["N", 0.5, 0.0, 0.1815], ["N", 0.6667, 0.3333, 0.1815], ["N", 0.8333, 0.6667, 0.1815], ["N", 0.8333, 0.1667, 0.1815], ["Ga", 0.0, 0.5, 0.2237], ["Ga", 0.1667, 0.8333, 0.2237], ["Ga", 0.0, 0.0, 0.2237], ["Ga", 0.1667, 0.3333, 0.2237], ["Ga", 0.3333, 0.6667, 0.2237], ["Ga", 0.3333, 0.1667, 0.2237], ["Ga", 0.5, 0.5, 0.2237], ["Ga", 0.6667, 0.8333, 0.2237], ["Ga", 0.5, 0.0, 0.2237], ["Ga", 0.6667, 0.3333, 0.2237], ["Ga", 0.8333, 0.6667, 0.2237], ["Ga", 0.8333, 0.1667, 0.2237], ["N", 0.1667, 0.6667, 0.2375], ["N", 0.3333, 1.0, 0.2375], ["N", 0.1667, 0.1667, 0.2375], ["N", 0.3333, 0.5, 0.2375], ["N", 0.5, 0.8333, 0.2375], ["N", 0.5, 0.3333, 0.2375], ["N", 0.6667, 0.6667, 0.2375], ["N", 0.8333, 1.0, 0.2375], ["N", 0.6667, 0.1667, 0.2375], ["N", 0.8333, 0.5, 0.2375], ["N", 0.0, 0.8333, 0.2375], ["N", 1.0, 0.3333, 0.2375], ["H", 0.3333, 1.0, 0.2594], ["H", 0.1667, 0.1667, 0.2594], ["H", 0.3333, 0.5, 0.2594], ["H", 0.5, 0.8333, 0.2594], ["H", 0.6667, 0.6667, 0.2594], ["H", 0.6667, 0.1667, 0.2594], ["H", 0.8333, 0.5, 0.2594], ["H", 0.0, 0.8333, 0.2594], ["H", 1.0, 0.3333, 0.2594], ["O", 0.3017, 0.6142, 0.6477], ["O", 0.1548, 0.8884, 0.8552], ["Al", 0.08, 0.5063, 0.8829], ["Al", 0.6178, 0.1575, 0.7951], ["Si", 0.8351, 0.6958, 0.8185], ["O", 0.1284, 0.3318, 0.6424], ["Si", 0.9818, 0.3005, 0.7091], ["O", 0.9526, 0.8279, 0.6857], ["Al", 0.1194, 0.9656, 0.6734], ["O", 0.0296, 0.6334, 0.8914], ["O", 0.6309, 0.9991, 0.7036], ["Al", 0.4542, 0.9496, 0.8895], ["O", 0.9837, 0.8431, 0.908], ["O", 0.5045, 0.8108, 0.7498], ["O", 0.09, 0.2841, 0.73], ["O", 0.2151, 0.7278, 0.7658], ["O", 0.2425, 0.5861, 0.8653], ["N", 0.0121, 0.0061, 0.6454], ["O", 0.8293, 0.0214, 0.7488], ["Si", 0.5122, 0.3261, 0.7601], ["Al", 0.822, 0.4899, 0.9434], ["O", 0.4412, 0.4463, 0.9625], ["Al", 0.851, 0.529, 0.654], ["O", 0.6465, 0.0648, 0.7667], ["Al", 0.248, 0.547, 0.7162], ["O", 0.6603, 0.8889, 0.9641], ["O", 0.9282, 0.415, 0.86], ["Al", 0.905, 0.6934, 0.711], ["O", 0.3767, 0.6678, 0.9638], ["O", 0.8567, 0.6798, 0.6399], ["O", 0.884, 0.1748, 0.9607], ["O", 0.4501, 0.5558, 0.8584], ["Al", 0.0671, 0.7557, 0.773], ["Al", 0.3334, 0.5072, 0.9454], ["O", 0.757, 0.6629, 0.7268], ["O", 0.9457, 0.9496, 0.9637], ["O", 0.4462, 0.9521, 0.962], ["O", 0.5252, 0.7233, 0.6853], ["N", 0.8862, 0.6735, 0.7854], ["O", 0.1064, 0.2181, 0.7798], ["O", 0.846, 0.5241, 0.6916], ["O", 0.1899, 0.8852, 0.6441], ["O", 0.9169, 0.8862, 0.8191], ["O", 0.5686, 0.4874, 0.7725], ["Al", 0.4894, 0.3344, 0.9445], ["Al", 0.734, 0.6421, 0.7626], ["N", 0.2669, 0.976, 0.6963], ["O", 0.6623, 0.4297, 0.8643], ["Al", 0.124, 0.479, 0.6568], ["O", 0.154, 0.8799, 0.9621], ["O", 0.3864, 0.5531, 0.9116], ["Al", 0.568, 0.5157, 0.8782], ["O", 0.5047, 0.3562, 0.9077], ["Al", 0.5475, 0.2969, 0.6621], ["Al", 0.3451, 0.3262, 0.7015], ["Al", 0.5293, 0.593, 0.8], ["O", 0.3461, 0.429, 0.8022], ["Al", 0.4135, 0.6724, 0.8835], ["Al", 0.8553, 0.5264, 0.8713], ["O", 0.7777, 0.8907, 0.8616], ["Al", 0.8158, 0.8338, 0.8935], ["O", 0.3231, 0.9838, 0.749], ["Al", 0.6203, 0.3025, 0.8914], ["O", 0.1835, 0.1348, 0.8311], ["O", 0.4659, 0.9836, 0.8082], ["O", 0.3121, 0.7307, 0.7107], ["O", 0.7863, 0.4261, 0.9088], ["Al", 0.1135, 0.9592, 0.8278], ["Al", 0.0066, 0.3443, 0.9446], ["Al", 0.1119, 0.2252, 0.8177], ["Al", 0.8287, 0.0012, 0.9481], ["O", 0.3271, 0.4779, 0.6917], ["O", 0.371, 0.1606, 0.9586], ["Al", 0.9197, 0.3028, 0.8323], ["N", 0.4841, 0.2056, 0.7852], ["O", 0.6607, 0.7416, 0.7758], ["Al", 0.506, 0.8215, 0.7119], ["Al", 0.4968, 0.8569, 0.8244], ["O", 0.685, 0.9302, 0.8121], ["Al", 0.259, 0.0802, 0.7296], ["O", 0.4037, 0.1632, 0.6428], ["O", 0.7091, 0.8294, 0.6431], ["O", 0.4646, 0.8436, 0.8608], ["O", 0.1682, 0.3844, 0.9622], ["O", 0.0889, 0.4639, 0.695], ["Si", 0.4287, 0.5934, 0.6656], ["Al", 0.7346, 0.3563, 0.7102], ["Al", 0.494, 0.8306, 0.947], ["O", 0.6337, 0.3475, 0.7383], ["Al", 0.2382, 0.8308, 0.7265], ["O", 0.1128, 0.3812, 0.8274], ["N", 0.8409, 0.2864, 0.7238], ["Al", 0.8561, 0.832, 0.6553], ["O", 0.4977, 0.983, 0.6482], ["O", 0.5677, 0.1294, 0.8905], ["N", 0.4112, 0.6818, 0.8076], ["O", 0.9265, 0.1315, 0.83], ["O", 0.995, 0.5087, 0.6416], ["O", 0.4842, 0.8252, 0.9107], ["Al", 0.6716, 0.9061, 0.7716], ["Al", 0.1214, 0.8215, 0.8889], ["Al", 0.2995, 0.5239, 0.8333], ["O", 0.6957, 0.6581, 0.8968], ["O", 0.2897, 0.5255, 0.7515], ["O", 0.67, 0.6307, 0.8234], ["O", 0.8713, 0.6607, 0.9593], ["N", 0.2903, 0.9163, 0.908], ["O", 0.0531, 0.7428, 0.7327], ["Al", 0.6624, 0.0878, 0.6686], ["O", 0.5046, 0.3773, 0.6871], ["Al", 0.3534, 0.9952, 0.6611], ["O", 0.9448, 0.4519, 0.9615], ["Al", 0.0157, 0.1149, 0.7492], ["Si", 0.8241, 0.9604, 0.8315], ["Al", 0.989, 0.8336, 0.9452], ["Al", 0.3506, 0.0194, 0.7868], ["Al", 0.3502, 0.691, 0.7714], ["O", 0.8995, 0.6598, 0.8456], ["O", 0.0858, 0.0185, 0.7373], ["O", 0.7837, 0.1458, 0.6416], ["O", 0.7708, 0.2553, 0.8133], ["Al", 0.3194, 0.9845, 0.9433], ["O", 0.9423, 0.1837, 0.6848], ["O", 0.6558, 0.3785, 0.9612], ["Al", 0.7358, 0.1069, 0.7345], ["O", 0.1681, 0.9126, 0.7953], ["O", 0.8211, 0.9664, 0.9137], ["O", 0.4852, 0.5281, 0.6424], ["Al", 0.0624, 0.1727, 0.6629], ["O", 0.6907, 0.3975, 0.639], ["O", 0.0594, 0.3953, 0.9109], ["N", 0.3513, 0.2815, 0.741], ["O", 0.6362, 0.2268, 0.682], ["Al", 0.2693, 0.3618, 0.7672], ["O", 0.2001, 0.1778, 0.6839]]}, "structure_after_r2scan": {"lattice_angstrom": [[9.567, 5.524, 0.0], [-9.567, 5.524, 0.0], [0.0, 0.0, 46.444]], "sites_fractional": [["Ga", 0.0007, 0.5009, 0.6009], ["Ga", 0.1678, 0.8401, 0.6053], ["Ga", 0.0051, 0.0037, 0.6052], ["Ga", 0.1651, 0.332, 0.6025], ["Ga", 0.3336, 0.6644, 0.6054], ["Ga", 0.3441, 0.1669, 0.6047], ["Ga", 0.501, 0.5059, 0.6036], ["Ga", 0.6774, 0.8364, 0.6058], ["Ga", 0.5053, 0.0, 0.6065], ["Ga", 0.6702, 0.3391, 0.6011], ["Ga", 0.835, 0.6695, 0.6005], ["Ga", 0.828, 0.1638, 0.6047], ["N", 0.171, 0.6715, 0.5917], ["N", 0.3395, 0.9996, 0.5904], ["N", 0.176, 0.1697, 0.5914], ["N", 0.3305, 0.5003, 0.5899], ["N", 0.5034, 0.8314, 0.593], ["N", 0.5011, 0.3387, 0.5902], ["N", 0.6672, 0.667, 0.5891], ["N", 0.839, 0.0043, 0.5899], ["N", 0.6626, 0.1676, 0.5899], ["N", 0.8379, 0.5035, 0.5881], ["N", 0.004, 0.8377, 0.5894], ["N", 0.9972, 0.3316, 0.5898], ["Ga", 0.1684, 0.6687, 0.5487], ["Ga", 0.3347, 1.0, 0.5487], ["Ga", 0.1679, 0.1664, 0.5488], ["Ga", 0.333, 0.5003, 0.5481], ["Ga", 0.501, 0.8334, 0.5495], ["Ga", 0.4993, 0.334, 0.5482], ["Ga", 0.6663, 0.6671, 0.5478], ["Ga", 0.8342, 0.0004, 0.5486], ["Ga", 0.6657, 0.1658, 0.5482], ["Ga", 0.8338, 0.5006, 0.5468], ["Ga", 0.0014, 0.835, 0.548], ["Ga", 0.9987, 0.3319, 0.5479], ["N", 0.0, 0.5, 0.5344], ["N", 0.1667, 0.8333, 0.5344], ["N", 0.0, 0.0, 0.5344], ["N", 0.1667, 0.3333, 0.5344], ["N", 0.3333, 0.6667, 0.5344], ["N", 0.3333, 0.1667, 0.5344], ["N", 0.5, 0.5, 0.5344], ["N", 0.6667, 0.8333, 0.5344], ["N", 0.5, 0.0, 0.5344], ["N", 0.6667, 0.3333, 0.5344], ["N", 0.8333, 0.6667, 0.5344], ["N", 0.8333, 0.1667, 0.5344], ["Ga", 0.0, 0.5, 0.4923], ["Ga", 0.1667, 0.8333, 0.4923], ["Ga", 0.0, 0.0, 0.4923], ["Ga", 0.1667, 0.3333, 0.4923], ["Ga", 0.3333, 0.6667, 0.4923], ["Ga", 0.3333, 0.1667, 0.4923], ["Ga", 0.5, 0.5, 0.4923], ["Ga", 0.6667, 0.8333, 0.4923], ["Ga", 0.5, 0.0, 0.4923], ["Ga", 0.6667, 0.3333, 0.4923], ["Ga", 0.8333, 0.6667, 0.4923], ["Ga", 0.8333, 0.1667, 0.4923], ["N", 0.1667, 0.6667, 0.4785], ["N", 0.3333, 1.0, 0.4785], ["N", 0.1667, 0.1667, 0.4785], ["N", 0.3333, 0.5, 0.4785], ["N", 0.5, 0.8333, 0.4785], ["N", 0.5, 0.3333, 0.4785], ["N", 0.6667, 0.6667, 0.4785], ["N", 0.8333, 1.0, 0.4785], ["N", 0.6667, 0.1667, 0.4785], ["N", 0.8333, 0.5, 0.4785], ["N", 0.0, 0.8333, 0.4785], ["N", 1.0, 0.3333, 0.4785], ["Ga", 0.1667, 0.6667, 0.4364], ["Ga", 0.3333, 1.0, 0.4364], ["Ga", 0.1667, 0.1667, 0.4364], ["Ga", 0.3333, 0.5, 0.4364], ["Ga", 0.5, 0.8333, 0.4364], ["Ga", 0.5, 0.3333, 0.4364], ["Ga", 0.6667, 0.6667, 0.4364], ["Ga", 0.8333, 1.0, 0.4364], ["Ga", 0.6667, 0.1667, 0.4364], ["Ga", 0.8333, 0.5, 0.4364], ["Ga", 0.0, 0.8333, 0.4364], ["Ga", 1.0, 0.3333, 0.4364], ["N", 0.0, 0.5, 0.4226], ["N", 0.1667, 0.8333, 0.4226], ["N", 0.0, 0.0, 0.4226], ["N", 0.1667, 0.3333, 0.4226], ["N", 0.3333, 0.6667, 0.4226], ["N", 0.3333, 0.1667, 0.4226], ["N", 0.5, 0.5, 0.4226], ["N", 0.6667, 0.8333, 0.4226], ["N", 0.5, 0.0, 0.4226], ["N", 0.6667, 0.3333, 0.4226], ["N", 0.8333, 0.6667, 0.4226], ["N", 0.8333, 0.1667, 0.4226], ["Ga", 0.0, 0.5, 0.3804], ["Ga", 0.1667, 0.8333, 0.3804], ["Ga", 0.0, 0.0, 0.3804], ["Ga", 0.1667, 0.3333, 0.3804], ["Ga", 0.3333, 0.6667, 0.3804], ["Ga", 0.3333, 0.1667, 0.3804], ["Ga", 0.5, 0.5, 0.3804], ["Ga", 0.6667, 0.8333, 0.3804], ["Ga", 0.5, 0.0, 0.3804], ["Ga", 0.6667, 0.3333, 0.3804], ["Ga", 0.8333, 0.6667, 0.3804], ["Ga", 0.8333, 0.1667, 0.3804], ["N", 0.1667, 0.6667, 0.3667], ["N", 0.3333, 1.0, 0.3667], ["N", 0.1667, 0.1667, 0.3667], ["N", 0.3333, 0.5, 0.3667], ["N", 0.5, 0.8333, 0.3667], ["N", 0.5, 0.3333, 0.3667], ["N", 0.6667, 0.6667, 0.3667], ["N", 0.8333, 1.0, 0.3667], ["N", 0.6667, 0.1667, 0.3667], ["N", 0.8333, 0.5, 0.3667], ["N", 0.0, 0.8333, 0.3667], ["N", 1.0, 0.3333, 0.3667], ["H", 0.3333, 1.0, 0.3447], ["H", 0.1667, 0.1667, 0.3447], ["H", 0.3333, 0.5, 0.3447], ["H", 0.5, 0.8333, 0.3447], ["H", 0.6667, 0.6667, 0.3447], ["H", 0.6667, 0.1667, 0.3447], ["H", 0.8333, 0.5, 0.3447], ["H", 0.0, 0.8333, 0.3447], ["H", 1.0, 0.3333, 0.3447], ["Ga", 0.9922, 0.4932, 0.9997], ["Ga", 0.1621, 0.8324, 0.0004], ["Ga", 0.9944, 0.9923, 0.0019], ["Ga", 0.1649, 0.3339, 0.0007], ["Ga", 0.3332, 0.6631, 0.0019], ["Ga", 0.3316, 0.1593, 1.0], ["Ga", 0.4916, 0.4911, 0.0004], ["Ga", 0.6619, 0.8333, 0.0019], ["Ga", 0.4927, 0.9928, 0.0002], ["Ga", 0.6624, 0.3327, 0.0005], ["Ga", 0.832, 0.6612, 0.999], ["Ga", 0.835, 0.1654, 0.0], ["N", 0.162, 0.6626, 0.012], ["N", 0.3291, 0.9949, 0.015], ["N", 0.1643, 0.1635, 0.0122], ["N", 0.3306, 0.4962, 0.0155], ["N", 0.4961, 0.831, 0.0158], ["N", 0.4951, 0.3276, 0.0148], ["N", 0.6633, 0.6623, 0.0116], ["N", 0.8311, 0.999, 0.0151], ["N", 0.6641, 0.1634, 0.0117], ["N", 0.8298, 0.497, 0.0145], ["N", 0.9944, 0.8262, 0.015], ["N", 0.9976, 0.3314, 0.0146], ["Ga", 0.1658, 0.6661, 0.0552], ["Ga", 0.333, 0.9995, 0.0563], ["Ga", 0.167, 0.1667, 0.0554], ["Ga", 0.3332, 0.4995, 0.0566], ["Ga", 0.4995, 0.8335, 0.0568], ["Ga", 0.4993, 0.3325, 0.0562], ["Ga", 0.6666, 0.6658, 0.0551], ["Ga", 0.8332, 0.0004, 0.0565], ["Ga", 0.6664, 0.1662, 0.0551], ["Ga", 0.8331, 0.5, 0.056], ["Ga", 0.9992, 0.8319, 0.0563], ["Ga", 0.9998, 0.3333, 0.0561], ["N", 0.0, 0.5, 0.0697], ["N", 0.1667, 0.8333, 0.0697], ["N", 0.0, 0.0, 0.0697], ["N", 0.1667, 0.3333, 0.0697], ["N", 0.3333, 0.6667, 0.0697], ["N", 0.3333, 0.1667, 0.0697], ["N", 0.5, 0.5, 0.0697], ["N", 0.6667, 0.8333, 0.0697], ["N", 0.5, 0.0, 0.0697], ["N", 0.6667, 0.3333, 0.0697], ["N", 0.8333, 0.6667, 0.0697], ["N", 0.8333, 0.1667, 0.0697], ["Ga", 0.0, 0.5, 0.1118], ["Ga", 0.1667, 0.8333, 0.1118], ["Ga", 0.0, 0.0, 0.1118], ["Ga", 0.1667, 0.3333, 0.1118], ["Ga", 0.3333, 0.6667, 0.1118], ["Ga", 0.3333, 0.1667, 0.1118], ["Ga", 0.5, 0.5, 0.1118], ["Ga", 0.6667, 0.8333, 0.1118], ["Ga", 0.5, 0.0, 0.1118], ["Ga", 0.6667, 0.3333, 0.1118], ["Ga", 0.8333, 0.6667, 0.1118], ["Ga", 0.8333, 0.1667, 0.1118], ["N", 0.1667, 0.6667, 0.1256], ["N", 0.3333, 1.0, 0.1256], ["N", 0.1667, 0.1667, 0.1256], ["N", 0.3333, 0.5, 0.1256], ["N", 0.5, 0.8333, 0.1256], ["N", 0.5, 0.3333, 0.1256], ["N", 0.6667, 0.6667, 0.1256], ["N", 0.8333, 1.0, 0.1256], ["N", 0.6667, 0.1667, 0.1256], ["N", 0.8333, 0.5, 0.1256], ["N", 0.0, 0.8333, 0.1256], ["N", 1.0, 0.3333, 0.1256], ["Ga", 0.1667, 0.6667, 0.1678], ["Ga", 0.3333, 1.0, 0.1678], ["Ga", 0.1667, 0.1667, 0.1678], ["Ga", 0.3333, 0.5, 0.1678], ["Ga", 0.5, 0.8333, 0.1678], ["Ga", 0.5, 0.3333, 0.1678], ["Ga", 0.6667, 0.6667, 0.1678], ["Ga", 0.8333, 1.0, 0.1678], ["Ga", 0.6667, 0.1667, 0.1678], ["Ga", 0.8333, 0.5, 0.1678], ["Ga", 0.0, 0.8333, 0.1678], ["Ga", 1.0, 0.3333, 0.1678], ["N", 0.0, 0.5, 0.1815], ["N", 0.1667, 0.8333, 0.1815], ["N", 0.0, 0.0, 0.1815], ["N", 0.1667, 0.3333, 0.1815], ["N", 0.3333, 0.6667, 0.1815], ["N", 0.3333, 0.1667, 0.1815], ["N", 0.5, 0.5, 0.1815], ["N", 0.6667, 0.8333, 0.1815], ["N", 0.5, 0.0, 0.1815], ["N", 0.6667, 0.3333, 0.1815], ["N", 0.8333, 0.6667, 0.1815], ["N", 0.8333, 0.1667, 0.1815], ["Ga", 0.0, 0.5, 0.2237], ["Ga", 0.1667, 0.8333, 0.2237], ["Ga", 0.0, 0.0, 0.2237], ["Ga", 0.1667, 0.3333, 0.2237], ["Ga", 0.3333, 0.6667, 0.2237], ["Ga", 0.3333, 0.1667, 0.2237], ["Ga", 0.5, 0.5, 0.2237], ["Ga", 0.6667, 0.8333, 0.2237], ["Ga", 0.5, 0.0, 0.2237], ["Ga", 0.6667, 0.3333, 0.2237], ["Ga", 0.8333, 0.6667, 0.2237], ["Ga", 0.8333, 0.1667, 0.2237], ["N", 0.1667, 0.6667, 0.2375], ["N", 0.3333, 1.0, 0.2375], ["N", 0.1667, 0.1667, 0.2375], ["N", 0.3333, 0.5, 0.2375], ["N", 0.5, 0.8333, 0.2375], ["N", 0.5, 0.3333, 0.2375], ["N", 0.6667, 0.6667, 0.2375], ["N", 0.8333, 1.0, 0.2375], ["N", 0.6667, 0.1667, 0.2375], ["N", 0.8333, 0.5, 0.2375], ["N", 0.0, 0.8333, 0.2375], ["N", 1.0, 0.3333, 0.2375], ["H", 0.3333, 1.0, 0.2594], ["H", 0.1667, 0.1667, 0.2594], ["H", 0.3333, 0.5, 0.2594], ["H", 0.5, 0.8333, 0.2594], ["H", 0.6667, 0.6667, 0.2594], ["H", 0.6667, 0.1667, 0.2594], ["H", 0.8333, 0.5, 0.2594], ["H", 0.0, 0.8333, 0.2594], ["H", 1.0, 0.3333, 0.2594], ["O", 0.2993, 0.6085, 0.6477], ["O", 0.1426, 0.8687, 0.8549], ["Al", 0.0767, 0.4943, 0.8825], ["Al", 0.616, 0.1475, 0.795], ["Si", 0.8365, 0.6862, 0.8183], ["O", 0.1267, 0.3274, 0.6424], ["Si", 0.9812, 0.2931, 0.7099], ["O", 0.9541, 0.8241, 0.686], ["Al", 0.121, 0.9668, 0.6748], ["O", 0.0264, 0.6207, 0.8918], ["O", 0.631, 0.9932, 0.7037], ["Al", 0.4567, 0.9417, 0.8891], ["O", 0.9844, 0.8338, 0.9077], ["O", 0.505, 0.7975, 0.7493], ["O", 0.0887, 0.2733, 0.7303], ["O", 0.2121, 0.717, 0.7654], ["O", 0.2371, 0.5748, 0.8643], ["N", 0.0129, 0.0026, 0.6456], ["O", 0.828, 0.0117, 0.749], ["Si", 0.5114, 0.318, 0.7604], ["Al", 0.817, 0.4815, 0.9425], ["O", 0.4387, 0.437, 0.9621], ["Al", 0.8506, 0.5252, 0.6549], ["O", 0.6414, 0.0515, 0.7666], ["Al", 0.2468, 0.5418, 0.7164], ["O", 0.6584, 0.8828, 0.9639], ["O", 0.9251, 0.404, 0.8596], ["Al", 0.904, 0.6897, 0.7115], ["O", 0.3786, 0.6608, 0.9638], ["O", 0.8582, 0.6759, 0.6401], ["O", 0.8813, 0.1673, 0.9605], ["O", 0.45, 0.5555, 0.8561], ["Al", 0.0656, 0.7459, 0.773], ["Al", 0.3308, 0.4985, 0.9449], ["O", 0.7552, 0.6609, 0.7268], ["O", 0.9444, 0.9433, 0.9639], ["O", 0.4437, 0.9437, 0.9618], ["O", 0.5247, 0.7191, 0.6848], ["N", 0.883, 0.6611, 0.7852], ["O", 0.1059, 0.2055, 0.7799], ["O", 0.8455, 0.5195, 0.6924], ["O", 0.1906, 0.8825, 0.644], ["O", 0.9119, 0.873, 0.8192], ["O", 0.5672, 0.4799, 0.7727], ["Al", 0.4841, 0.3173, 0.9456], ["Al", 0.7321, 0.6328, 0.7624], ["N", 0.2684, 0.9722, 0.6966], ["O", 0.6545, 0.4128, 0.8626], ["Al", 0.1221, 0.4733, 0.6576], ["O", 0.1515, 0.8718, 0.9618], ["O", 0.3711, 0.5461, 0.9112], ["Al", 0.6057, 0.5462, 0.8621], ["O", 0.4781, 0.2948, 0.9103], ["Al", 0.5479, 0.293, 0.6627], ["Al", 0.3436, 0.3204, 0.702], ["Al", 0.5237, 0.584, 0.7992], ["O", 0.3442, 0.4208, 0.8017], ["Al", 0.4097, 0.6625, 0.8827], ["Al", 0.8489, 0.5105, 0.8722], ["O", 0.7781, 0.8871, 0.8618], ["Al", 0.8193, 0.825, 0.8926], ["O", 0.323, 0.9749, 0.7492], ["Al", 0.6045, 0.285, 0.8905], ["O", 0.1794, 0.1238, 0.8316], ["O", 0.4639, 0.9749, 0.8083], ["O", 0.3117, 0.7254, 0.7104], ["O", 0.7756, 0.4164, 0.9081], ["Al", 0.1125, 0.9495, 0.828], ["Al", 0.0031, 0.3366, 0.944], ["Al", 0.1098, 0.2149, 0.8177], ["Al", 0.8266, 0.9934, 0.9479], ["O", 0.3247, 0.4724, 0.6915], ["O", 0.3664, 0.1478, 0.961], ["Al", 0.9175, 0.2939, 0.8317], ["N", 0.4837, 0.1968, 0.7851], ["O", 0.6634, 0.7331, 0.7773], ["Al", 0.5058, 0.8158, 0.7118], ["Al", 0.4933, 0.8475, 0.8244], ["O", 0.6819, 0.92, 0.8123], ["Al", 0.2604, 0.0734, 0.7305], ["O", 0.4057, 0.1599, 0.6428], ["O", 0.7126, 0.8265, 0.643], ["O", 0.457, 0.83, 0.8604], ["O", 0.1649, 0.3788, 0.9621], ["O", 0.087, 0.4569, 0.6956], ["Si", 0.4265, 0.5873, 0.6658], ["Al", 0.737, 0.3509, 0.7111], ["Al", 0.4919, 0.8229, 0.9462], ["O", 0.6338, 0.3451, 0.7382], ["Al", 0.2367, 0.8241, 0.7265], ["O", 0.1097, 0.3718, 0.8262], ["N", 0.8407, 0.279, 0.7248], ["Al", 0.8584, 0.8286, 0.6558], ["O", 0.4978, 0.9798, 0.6483], ["O", 0.5774, 0.1181, 0.8869], ["N", 0.4096, 0.6743, 0.8066], ["O", 0.9248, 0.1223, 0.8294], ["O", 0.994, 0.5045, 0.6421], ["O", 0.4927, 0.8206, 0.9099], ["Al", 0.6694, 0.8955, 0.7719], ["Al", 0.1221, 0.8096, 0.889], ["Al", 0.2947, 0.5168, 0.8324], ["O", 0.7012, 0.6487, 0.891], ["O", 0.2871, 0.5164, 0.7513], ["O", 0.6649, 0.6161, 0.8249], ["O", 0.8679, 0.6541, 0.9589], ["N", 0.2918, 0.9059, 0.9077], ["O", 0.0517, 0.7356, 0.7327], ["Al", 0.6624, 0.0842, 0.6692], ["O", 0.5012, 0.3742, 0.6866], ["Al", 0.3524, 0.9905, 0.6615], ["O", 0.942, 0.4454, 0.9609], ["Al", 0.0143, 0.1039, 0.7494], ["Si", 0.822, 0.952, 0.8314], ["Al", 0.9875, 0.8275, 0.9448], ["Al", 0.3497, 0.011, 0.787], ["Al", 0.3479, 0.6824, 0.7709], ["O", 0.8884, 0.6422, 0.846], ["O", 0.0854, 0.0096, 0.7366], ["O", 0.7818, 0.1433, 0.6417], ["O", 0.7737, 0.2476, 0.8113], ["Al", 0.3177, 0.9778, 0.9426], ["O", 0.9414, 0.1798, 0.6848], ["O", 0.6548, 0.373, 0.9619], ["Al", 0.7353, 0.0985, 0.7352], ["O", 0.1659, 0.9041, 0.7951], ["O", 0.8221, 0.9512, 0.9142], ["O", 0.4842, 0.5255, 0.6422], ["Al", 0.0615, 0.1687, 0.6632], ["O", 0.6907, 0.3946, 0.6395], ["O", 0.0502, 0.3788, 0.91], ["N", 0.3508, 0.2736, 0.7411], ["O", 0.6371, 0.2236, 0.6825], ["Al", 0.266, 0.3519, 0.7669], ["O", 0.1992, 0.1726, 0.6837]]}, "definitions": "The barrier for holes is the channel's valence edge less the insulator's, and that for electrons is the insulator's conduction edge less the channel's. By our own rule, the glass's valence edge passes over one filled level for every 20 anions, which in oxides usually puts it 0.2 to 0.7 eV under the highest, and with nitrogen can put it further. Its conduction edge passes over up to as many empty levels that are spread over fewer than ten atoms.", "run_times": ["r²SCAN and HSE06 on the channel's crystal (4 atoms): 11 s on 16 vCPUs (Intel Xeon).", "melt, quench and vibrations of the glass with PET-MAD, 6 runs (124 atoms): 2,139 to 3,249 s each on 4 vCPUs (AMD EPYC).", "r²SCAN relaxation of the glass in the DFT code, 6 runs (124 atoms): 115 to 525 s each on 16 vCPUs (AMD EPYC, Intel Xeon).", "levels of the glass in the DFT code, once with HSE06 and twice with dielectric-dependent PBE0, 6 runs (124 atoms): 134 to 297 s each on 16 vCPUs (AMD EPYC).", "melt and quench of the insulator on the channel with PET-MAD, 10 runs (303 atoms): 1,442 to 3,400 s each on 16 vCPUs (AMD EPYC).", "r²SCAN relaxation of the stack in the DFT code, 10 runs (393 atoms): 274 to 1,397 s each on 16 vCPUs (AMD EPYC, Intel Xeon)."]}